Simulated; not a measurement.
{"formula": "BaTa2O6", "space_group": "P-31m", "property": "point defect", "of": {"defect": "interstitial O"}, "method": {"name": "DD-RSH-CAM supercell at one k-point, with the atoms held where r²SCAN left them after a search in PBEsol, and corrected for its size", "program": "VASP 6.6.1, with our DFT code for the band gap and the permittivities, and pydefect 0.10.1 for the correction"}, "notes": ["Charges from 0 to −2 were calculated, in a supercell of 72 atoms whose images lie 10.7 Å apart. There, at one mean-value k-point, away from Γ, VASP relaxed nine defect structures with PBEsol, and then, with r²SCAN, the best at each charge that the defect held. A relaxation stops, often at its first step in the second functional, once it is predicted to gain under 4 meV more in the first or 8 meV in the second, and that gain is counted. One that runs out of steps may have up to 50 meV left. The size correction (after Kumagai and Oba) uses a static permittivity of 9.5 to 18.3 by axis.", "Only its likeliest places were calculated, so a lower one may have been missed. Only the nearest neighbours are listed, so longer bonds may be left out.", "The remaining notes are on the crystal's structure and ground state.", "In a wide-gap oxide of Ti, V, Nb, Ta, Mo or W, the gap in r²SCAN is typically 0 to 15% below the measured edge of absorption, by our tests."], "caution": "Some of these results are doubtful; see the notes after them.", "values": {"host_band_gap_eV": 7.63, "stable_charges": [0, -2], "further_charges_may_be_stable": true, "transition_levels": [{"charges": "0/-2", "above_valence_band_eV": 4.01, "below_conduction_band_eV": 3.62}]}, "structure": {"cell": {"a": 5.351, "c": 5.679}, "sites": [["Ba", "1a", 0, 0, 0], ["Ta", "2d", "1/3", "2/3", 0.5], ["O", "6k", 0.3953, 0, 0.303]], "relaxed_in": "r²SCAN", "starting_structure": "a calculated one from the Alexandria database"}, "ground_state": {"method": "r²SCAN", "program": "our DFT code", "energy_above_hull_meV_per_atom": 17, "magnetic_order": "none"}, "notes_on_the_results": {"notes": ["VASP then ran DD-RSH-CAM on three of the defect's structures and on the perfect cell, with the atoms held. Those are the states that were stable in r²SCAN or might become so, and the hybrid hasn't tested any other charge. The valence-band top is the perfect cell's highest level, moved by r²SCAN's step from its k-point to the true top, and the gap of 7.6 eV is DD-RSH-CAM's by our DFT code. These values leave out spin–orbit coupling, which narrows the ground state's gap by 0.05 eV. DD-RSH-CAM's share of exact exchange falls from 100% at short range to 27% at long range, which is the inverse of the crystal's electronic permittivity, and is half way between at 0.4 Å. Where a band edge is made of d levels whose shell isn't full, DD-RSH-CAM's gap can be far too wide: by 1 to 3 eV in the monoxides from MnO to NiO (Liu et al., 2020, J. Phys.: Condens. Matter 32, 015502). In our tests it is 0.7 eV too wide in TiO₂, whose shell is empty, and in LiCoO₂, whose cobalt has no moment, it is 6.5 eV where HSE06 gives 4.2.", "As the Fermi level rises through the gap, the defect's charge goes from 0 to −2. (0/−2) lies 4.01 eV above the valence-band top and 3.62 eV below the conduction-band bottom. It takes more than one electron at once, but there the charge −1 lies 0.09 eV higher, so near that a negative U isn't shown. No positive state was found to be stable in the gap.", "Counting from the valence-band top, the study from r²SCAN's energies, in HSE06's gap of 5.9 eV, has (0/−1) at 2.67 eV; (−1/−2) at 2.70 eV. That puts (0/−1) 3.26 eV and (−1/−2) 3.23 eV below HSE06's conduction-band bottom.", "At a charge of −2, it has 2 Ta at 2.06 Å, 3 O at 2.31 to 2.49 Å and 2 Ba at 2.79 Å, and one O atom has moved 0.8 Å away from it. At a charge of 0, it has 1 O at 1.50 Å.", "At a charge of 0, DD-RSH-CAM leaves a force of 2.0 eV/Å, net of any in the perfect cell, on an atom, so that state might gain up to some tenths of an eV by relaxing.", "No run was made at a positive charge, since the search stops where PBEsol shows no level of the defect's own for more holes, so such a state isn't ruled out.", "The remaining notes are on the crystal's structure and ground state.", "The crystal lies 17 meV per atom above another structure of this formula, one built by analogy with a form of BaNb₂O₆, in space group Pbam."], "on_the_method": {"known_error": "This sort of defect wasn't checked systematically, but donors' levels deeper than 0.1 eV were 0.4 eV from measured ones on average, and anion vacancies' 0.2 eV."}}, "run_times": {"this_property": ["Our DFT code, r²SCAN DFPT permittivity and Born charges with their ground state (9 atoms, 81 k-points, further k-points of its own for the field's response): 15 s on 4 vCPUs (AMD EPYC).", "Our DFT code, RPA@r²SCAN dielectric matrix at one q-point with its ground state (9 atoms, 3 k-points, 1,264 empty bands, 150 eV screening cutoff): 6 s on 16 vCPUs (AMD EPYC).", "Our DFT code, DD-RSH-CAM single point (9 atoms, 4×4×4 k-mesh): 9 s on 16 vCPUs (AMD EPYC).", "Our DFT code, DD-RSH-CAM's screened stand-in single point with band energies (9 atoms, 4×4×4 k-mesh, bands at 5 k-points): 29 s on 16 vCPUs (AMD EPYC).", "Our DFT code, r²SCAN single point (9 atoms, 81 k-points): 4 s on 4 vCPUs (AMD EPYC 9R45).", "Our DFT code, HSE06 single point with band energies (9 atoms, 4×4×4 k-mesh, bands at 5 k-points): 67 s on 16 vCPUs (Intel Xeon).", "Our DFT code, r²SCAN single point with band energies (9 atoms, 180 k-points, bands at 4 k-points): 8 s on 4 vCPUs (Intel Xeon 6975P-C).", "Our DFT code, r²SCAN DFPT Γ-point phonons, permittivity and Born charges with their ground state (9 atoms, 81 k-points, further k-points of its own for the field's response): 13 s on 16 vCPUs (AMD EPYC).", "pydefect, finite-size charge corrections, 8 runs: 2 to 4 s each on 4 vCPUs (AMD EPYC), summing to 24 s.", "Its runs, timed or not, include those on the perfect crystal, and the semilocal search for the defect's structures."]}}